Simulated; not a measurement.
{"formula": "ZrRuSi", "space_group": "Pnma", "property": "Mössbauer parameters", "of": {"nucleus": "99Ru"}, "method": {"name": "r²SCAN", "program": "dft", "known_error": "In our tests its isomer shifts missed 11 measured ones by 0.06 mm/s on average, of a range of 1.9."}, "notes": ["The parameters are for atoms at rest. Velocities are for the γ ray of 89.4 keV. The coupling is eQVzz, for the excited level's tabulated quadrupole moment Q of +231 mb (Stone, IAEA, INDC(NDS)-0833, 2021).", "The isomer shift is against Ru metal, from the density at the nucleus by a straight line that is fitted to the measured shifts of 11 sites. Four of those are complex ions, which we calculated in salts of our own choice. We haven't compared this nucleus's calculated couplings with measured ones."], "structure": {"cell": {"a": 6.511, "b": 4.094, "c": 7.257}, "sites": [["Zr", "4c", -0.0004, 0.25, 0.1937], ["Ru", "4c", 0.1575, 0.25, 0.5632], ["Si", "4c", 0.2876, 0.25, 0.8882]], "relaxed_in": "r²SCAN", "starting_structure": "a calculated one from the Open Quantum Materials Database"}, "values": {"sites": {"Ru": {"isomer_shift_mm_per_s": -0.19, "quadrupole_coupling_mm_per_s": 0.41, "Vzz_1e21_V_per_m2": 5.25, "asymmetry": 0.7, "Vzz_axis": "at 17° to its shortest bond (to Si)"}}}, "ground_state": {"method": "r²SCAN", "program": "dft", "energy_above_hull_meV_per_atom": 15, "magnetic_order": "none"}, "notes_on_the_results": {"notes": ["By Löwdin's projections, Ru's d orbitals hold 7.47 electrons, and dxy + dx²−y² − (dxz + dyz)/2 − dz² is +0.07, with z along the axis of Vzz. These counts move charge from anions to cations, so they compare only between sites with like neighbours, and to about 0.03 electron. A positive imbalance makes Vzz more positive, but uneven p orbitals, which aren't counted, often outweigh it.", "The remaining notes are on the crystal's structure and ground state.", "The crystal lies 15 meV per atom above another structure of this formula, one built by analogy with a form of HfRuSi, in space group Ima2."]}, "run_times": {"this_property": ["r²SCAN single point with electric field gradients (12 atoms, 924 k-points): 16 s on 16 vCPUs (AMD EPYC).", "r²SCAN single point with electric field gradients (12 atoms, 450 k-points): 20 s on 4 vCPUs (AMD EPYC).", "r²SCAN single point (12 atoms, 450 k-points): 30 s on 4 vCPUs (AMD EPYC).", "Together these used 7.6 vCPU-minutes."]}}